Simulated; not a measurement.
{"material": "amorphous Ti₅₀Zr₃₅Ta₁₅ oxide", "nominal_atomic_percent": {"O": 67.48, "Ta": 4.88, "Ti": 16.26, "Zr": 11.38}, "how_its_cells_were_made": "The learned potential PET-MAD-S 1.6 cooled 6 melts of about 100 atoms (starting temperature 3500 to 4200 K) at 77 to 230 K/ps, with its pressure corrected to DFT's, to 45% of their starting temperature, and then to 300 K in a few ps. VASP, in r²SCAN+rVV10 without spin, then relaxed each glass's atoms and volume at 0 K. Springs kept the hot anions from pairing. So fast a quench leaves more disorder than a real glass has, and the composition may really crystallise or unmix.", "cells": 6, "density": {"method": "The volume that VASP's r²SCAN+rVV10 gave after the learned potential's quench.", "known_error": "It was 4% from the measured density (root mean square) in 45 oxide glasses and dense films.", "g_per_cm3": 5.3}, "thermal_conductivity": {"method": "Calculated by the harmonic theory of Allen and Feldman, in r²SCAN+rVV10 without spin, by our plane-wave PAW DFT code. That relaxed each cell's atoms again at its volume, to 0.003 eV/Å, and found its force constants by perturbation theory, at 500 eV and Γ. They were interpolated to 4×4×4 wavevectors, with the long-ranged forces of the Born charges. A mode's diffusivity sums its couplings to the others by the heat flux, and we gave that sum's delta function a Gaussian's standard deviation of 1.2 meV, which is four spacings of the lower half of the modes. The modes have Bose–Einstein statistics, and the structure is frozen at every temperature. Anharmonicity, the long free paths of sound waves, any electrons' heat and a film's interfaces are left out.", "known_error": "It usually reads low, and it failed its check on films. For about 55 bulk oxide glasses at room temperature, it gave a median 0.8 of the measured value, and 0.65 to 1.1 for eight in ten. About a quarter of those were measured as diffusivities, which we multiplied by our own heat capacities. For 19 oxide and nitride films the median was 0.8 too, but that range was 0.5 to 1.6, and it predicted the changes between one laboratory's films no better than assuming none. In–Zn and In–Ga–Zn oxides read 0.45 to 0.75, and no oxide of Hf or Zr could be checked. Other temperatures are nearly unchecked, and the cold values can be much lower still, as Si₃N₄'s was at 100 K.", "numerical_tests": "In tests on three to fourteen oxide cells each, other k-points, a higher cutoff or HSE06 moved the value at 300 K by under 2%. Twice the atoms moved Al₂O₃'s by 2%, and SiO₂'s by −1 ± 8%. VASP's force constants, with our own sum, agreed within 3% in two cells.", "cautions": ["Some of these results are doubtful; see the notes after them."], "at_300_k_w_per_m_k": 1.02, "its_standard_error_over_the_cells": 0.03, "by_cell_at_300_k_w_per_m_k": {"1": 1.11, "2": 0.96, "3": 1.06, "4": 0.955, "5": 0.993, "6": 1.02}, "thermal_diffusivity_at_300_k_mm2_per_s": 0.396, "by_temperature_w_per_m_k": {"100 K": 0.459, "150 K": 0.67, "200 K": 0.825, "250 K": 0.937, "300 K": 1.02, "400 K": 1.12, "500 K": 1.18, "600 K": 1.21}, "notes_on_the_results": {"cautions": ["In cell 5, some interpolated modes away from Γ are imaginary, and are left out."]}}, "minimum_thermal_conductivity": {"method": "Cahill and Pohl's formula, for comparison, with the speeds of sound from Voigt's averages of VASP's r²SCAN+rVV10 elastic constants. For those a learned potential proposed how the ions follow a strain.", "known_error": "For about 75 oxides and nitrides, the value at 300 K was a median 1.0 times the measured one, and 0.7 to 1.6 for eight in ten. Such cells' Young's moduli average about a fifth under the measured ones, so the speeds are probably a tenth low.", "longitudinal_and_transverse_speeds_km_per_s": [5.79, 3.03], "at_300_k_w_per_m_k": 1.1, "at_high_temperature_w_per_m_k": 1.3}, "thermodynamics": {"method": "Our harmonic sums over the same r²SCAN+rVV10 modes of our DFT code, at constant volume.", "known_error": "They weren't checked against measurements. They leave out anharmonicity, expansion, the glass transition and the configurational entropy.", "heat_capacity_j_per_g_k": {"100 K": 0.181, "150 K": 0.289, "200 K": 0.374, "250 K": 0.438, "300 K": 0.485, "400 K": 0.546, "500 K": 0.581, "600 K": 0.602}, "vibrational_entropy_at_300_k_j_per_k_and_mole_of_atoms": 18.0, "zero_point_energy_mev_per_atom": 72.4}, "vibrations": {"method": "Our sums over the same harmonic r²SCAN+rVV10 modes and Allen–Feldman diffusivities of our DFT code, with the cells pooled. A participation ratio is 1 where all atoms share a mode's energy equally.", "known_error": "They weren't checked against measurements. In four cells of various glasses, VASP's wavenumbers agreed within about 5 cm⁻¹ (root mean square). So small a cell describes the lowest band poorly, and overstates a localised mode's participation ratio.", "columns": ["per cent of the modes", "their mean diffusivity in mm²/s", "per cent of the conductivity at 300 K", "their mean participation ratio at Γ", "per cent of the infrared intensity at Γ, by the Born charges of every cell"], "by_wavenumber_per_cm": {"0 to 50": [1.0, 1.23, 4.2, 0.17, 0.1], "50 to 100": [5.2, 0.598, 10.6, 0.24, 0.7], "100 to 150": [7.6, 0.473, 12.0, 0.32, 1.7], "150 to 200": [8.6, 0.433, 12.1, 0.39, 3.7], "200 to 250": [8.9, 0.406, 11.3, 0.45, 6.4], "250 to 300": [8.6, 0.394, 10.1, 0.45, 8.8], "300 to 350": [8.4, 0.37, 8.8, 0.46, 12.1], "350 to 400": [7.8, 0.345, 7.1, 0.44, 10.4], "400 to 450": [7.4, 0.32, 5.8, 0.41, 11.4], "450 to 500": [6.9, 0.295, 4.6, 0.38, 9.5], "500 to 550": [6.0, 0.282, 3.5, 0.35, 8.5], "550 to 600": [5.5, 0.284, 3.0, 0.32, 8.0], "600 to 650": [4.6, 0.285, 2.2, 0.3, 6.5], "650 to 700": [3.0, 0.277, 1.3, 0.28, 3.7], "700 to 750": [2.8, 0.35, 1.3, 0.29, 2.1], "750 to 800": [2.6, 0.344, 1.1, 0.26, 1.9], "800 to 850": [2.4, 0.262, 0.7, 0.2, 1.8], "850 to 900": [1.5, 0.216, 0.3, 0.1, 1.3], "900 to 950": [0.9, 0.151, 0.1, 0.07, 1.0], "950 to 1000": [0.3, 0.069, 0.0, 0.04, 0.3]}}, "dielectric_response": {"method": "Perturbation theory in r²SCAN+rVV10 by our DFT code, on a shifted 2×2×2 mesh, with the ions' part from the harmonic modes at Γ. One soft mode can dominate that part in a cell, so these are medians over every cell.", "known_error": "These weren't themselves checked against measurements. In 356 oxide cells both constants were a median 2% above those of a method in VASP, whose static constant erred by about 25% against measured oxides. That one was 1.6 to 1.8 times too high for five of nine films with much La or Zr, and only 0.4 to 0.6 of the four highest measured constants, those of Nb₂O₅, SrTa₂O₆, LaLuO₃ and a bismuth borate.", "electronic_dielectric_constant": 5.16, "static_dielectric_constant": 27.1, "mean_born_charges_e": {"O": -2.61, "Ta": 6.24, "Ti": 5.12, "Zr": 5.51}}, "notes_on_the_results": {"remarks": ["1 of the 6 melts showed Bragg peaks at first, and ended amorphous only when cooled again, faster."]}, "run_times": ["r²SCAN+rVV10 relaxation, perturbation theory with a field and Allen–Feldman sums in our DFT code, 6 runs (98 to 102 atoms): 360 to 733 s each on 16 vCPUs (AMD EPYC)."]}